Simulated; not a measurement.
{"property": "capture of carriers at a defect's level", "host": "monoclinic HfO₂", "formula": "HfO2", "space_group": "P2_1/c", "defect": "Mg on a site of Hf next to N on a site of O", "symbol": "Mg_Hf–N_O", "level": "(+1/0)", "lies_on": "site 2 of O's 2 kinds (3 Hf at a mean 2.08 Å in the crystal)", "method": "Every value is calculated by DFT, and not measured, in our plane-wave PAW DFT code. Each is under its method's name: the screened hybrid HSE06; DD-r²SCAN, which is r²SCAN with a share of 1/ε∞ = 0.22 of unscreened exact exchange; the middle-range hybrid HISS; or plain r²SCAN, whose gap is too narrow. The cell has 144 sites, on r²SCAN's lattice, with one mean-value k-point and smooth cutoffs centred on 510 eV (HSE06 and HISS) and 540 eV (DD-r²SCAN and r²SCAN). Each charge's start came from a search of many sites, shapes and spins in r²SCAN and HSE06, on an earlier build. HSE06 relaxed those starts. To find two states that a downhill path joins, one charge's structure is then given the other charge and relaxed. Each method relaxed both states at those spins, and followed each along the line through the minima, with closed shells kept unpolarised. Lower electronic states were searched for at both minima's structures, and not at the other points. The points take a looser SCF tolerance than the default, which moved a test's energy by under 0.2 meV. Where the carrier leaves its orbital on the defect, the difference of the two curves is extended as a straight line. Levels have Kumagai and Oba's correction (Phys. Rev. B 89, 195205), and count from that method's own band edges. The ions beyond the cell are added, as a second vibration that a point charge displaces, to the relaxation energies, Huang–Rhys factors, light, barriers and cross-sections. Cross-sections follow Alkauskas, Yan and Van de Walle (Phys. Rev. B 90, 075202), on each method's anharmonic curves. All take HSE06's electron–phonon coupling with the bands within 26 meV of the edge, uncorrected for the cell's charge, and a point charge's Sommerfeld factor at HSE06's harmonic mean mass. That analysis is by our own code. There is no spin–orbit coupling, dispersion term, vibrational entropy or narrowing of the gap by vibrations.", "lab_check": {"result": "This kind missed most of the marks that were set before it was compared with measurements. Only its levels passed. The figures are HSE06's, mostly for Si, Ge and GaN, and no gate oxide or silicon nitride was checked.", "levels": "Passed in HSE06 and DD-r²SCAN, and missed in the other two. 55 of 57 were found, and missed by 0.13 eV on average (10% of the gap), and by up to 0.67. DD-r²SCAN's missed by 0.13, HISS's by 0.18 and r²SCAN's by 0.28. Differences within a host missed by 0.14 eV, which is 90% of their mean size, though those over 0.2 eV had the right sign in 93% of pairs. The only three in oxides (Ga₂O₃ and ZnO) were all about 0.4 eV too shallow (34 to 71% of their depth). HSE06's gaps of GaN and AlN are 8% too narrow, and the other hybrids' 5 to 16% too wide. Oxides' gaps may be further off.", "relaxation_energies": "Missed. 20 were too large by 0.17 eV on average (53% of the measured mean), as an offset and not a factor, and the other hybrids' were larger still. In GaN about 0.07 eV of that comes from how the measured ones are defined. Changes within a host were good to 28%, and those over 0.1 eV had the right sign in 96% of pairs. Ten phonon energies were 37% too low, largely as they leave out the ions beyond the cell.", "light": "Missed. All 16 energies were too low, by 0.45 eV on average (17%; DD-r²SCAN's missed by 12% and HISS's by 11%) and by up to 1.3 in ZnO, though changes over 0.2 eV within a host all had the right sign. Ten widths in GaN were within 11% on average, but their order was unreliable.", "cross_sections": "Missed badly. 30 of 44 got a value. The 16 that release under three times their relaxation energy were off by a median factor of 10, and by up to 10⁵. The other 14 were off by a median factor of about 6,000, and by up to 10¹⁰ or more, nearly all too low, as were all 7 at attractive centres.", "barriers": "Missed. The cross-sections' own had a value for only 11, which missed by 0.02 eV on average, or as much as their size. Of the 16 classical barriers on the curves, 8 were under 0.1 eV, and the rest were 0.12 to 2.3 eV. So a high barrier or a small cross-section here doesn't show that the real capture is slow."}, "known_error": "A random sample, of 69 levels of 25 defects, was repeated in HSE06 in a cell about twice as large, at one k-point. In gaps over 2 eV the levels moved by 0.3% of the gap on average, the relaxation energies by 1.5% of their mean and the barriers by 5% of theirs. In narrower gaps those were 1.3%, 7% and 27%, the last mostly in a few cases. Cross-sections typically moved under twofold, but at worst by over 10⁵ (in Ge). By the later, fuller set of those repeats, about one in nine distances between the minima, and one in seven Huang–Rhys factors, moved by 10% or more. Searching 26 crossings in all coordinates changed their barriers by about 20% of their mean, and lowered 5 by over 0.1 eV. In a small cell, VASP's HSE06 repeated 172 sums of the two relaxation energies to 0.3% of their mean in the wider gaps, and to 0.5% in the narrower. In one more it ended in another electronic state, and was 55% higher. A barrier that rests on an extended curve is rough. Searching 61 defects again, with three times the random moves, found a lower state at 7 of their 183 stable charges (4%).", "definitions": "Q is the mass-weighted distance along the straight line from the higher charge's minimum (x = 0) to the lower's (x = 1). A charge's relaxation energy is its energy at the other's structure above its own minimum. Its phonon energy is from the cell's curvature along Q about that minimum, and its Huang–Rhys factor counts the phonons in its relaxation. A barrier on the curves is the least classical energy at which the two states meet, with the carrier at its band's edge. Tunnelling or a crossing off the line can make a real activation energy far lower, and a repulsive centre's field adds to it. Marcus's is (released − λ)²/4λ, for the mean relaxation energy λ, where the two are within twofold. A capture is inverted if it releases more than the final charge's relaxation energy. Light's energies are vertical ones, between the level and that band's edge. They're given where they lie in the gap and both charges keep the carrier on the defect, and don't show that it glows. A width is at half height, for a Gaussian. It takes one vibration along the line for all those in the cell, and so is narrower than they would give wherever soft and stiff ones both take part. A cross-section is for direct capture by many phonons alone, into one final structure, and is the coefficient over √(3kT/m), with the density-of-states mass. It leaves out capture through excited or hydrogen-like states, other vibrations, Auger capture and light, so a real one can be far larger. The carrier is taken to be in its band, though many oxides trap holes by themselves. A host's atom between the sites, with an empty site beside it, has sometimes just swung aside by about 1 Å, with its bonds whole. A small v is a vacancy.", "notes_with_values_in_HSE06_unless_they_name_another_method": ["In this host HSE06 traps a hole with no defect, about 0.11 eV from its band's edge. So a defect binds one only by as much as its level is deeper than that.", "Some of these results are doubtful; see the notes after them."], "band_gap_eV": {"HSE06": 5.72, "DD-r²SCAN": 6.58, "HISS": 6.58, "r²SCAN": 4.59}, "level_above_valence_band_eV": {"HSE06": 5.47, "DD-r²SCAN": 5.99, "HISS": 6.23, "r²SCAN": 4.61}, "distance_between_the_minima_u½Å": {"HSE06": 2.62, "DD-r²SCAN": 2.74, "HISS": 2.75, "r²SCAN": 2.35}, "longest_move_of_an_atom_Å": {"HSE06": 0.2, "DD-r²SCAN": 0.2, "HISS": 0.2, "r²SCAN": 0.18}, "part_of_each_relaxation_energy_from_ions_beyond_the_cell_eV": 0.28, "states": [{"charge": 1, "net_spin_μB": 0, "structure_in_HSE06": "One Mg lies 0.69 Å from a 7-fold site of Hf, with 4 O at 1.95 to 2.03 Å and 1 N at 1.97 Å. One N lies between the sites, with 2 O at 1.41 to 1.45 Å, 1 Mg at 1.97 Å and 1 Hf at 2.30 Å. A 3-fold site of O is empty, 2.59 Å from the Mg and 1.46 Å from the N. Those two atoms are 1.97 Å apart.", "relaxation_energy_eV": {"HSE06": 1.09, "DD-r²SCAN": 1.19, "HISS": 1.22, "r²SCAN": 0.92}, "phonon_energy_meV": {"HSE06": 31, "DD-r²SCAN": 31, "HISS": 32, "r²SCAN": 31}, "Huang_Rhys_factor": {"HSE06": 29.0, "DD-r²SCAN": 32.0, "HISS": 33.0, "r²SCAN": 24.0}}, {"charge": 0, "net_spin_μB": 1, "structure_in_HSE06": "One Mg lies 0.69 Å from a 7-fold site of Hf, with 4 O at 1.95 to 2.03 Å and 1 N at 1.97 Å. One N lies between the sites, with 2 O at 1.41 to 1.45 Å, 1 Mg at 1.97 Å and 1 Hf at 2.30 Å. A 3-fold site of O is empty, 2.59 Å from the Mg and 1.47 Å from the N. Those two atoms are 1.97 Å apart.", "relaxation_is_a_rough_one_from_an_extended_curve_in": "HSE06, DD-r²SCAN, HISS and r²SCAN", "relaxation_energy_eV": {"HSE06": 0.82, "DD-r²SCAN": 0.95, "HISS": 0.97, "r²SCAN": 0.49}, "phonon_energy_meV": {"HSE06": 28, "DD-r²SCAN": 29, "HISS": 29, "r²SCAN": 23}, "Huang_Rhys_factor": {"HSE06": 23.0, "DD-r²SCAN": 26.0, "HISS": 27.0, "r²SCAN": 12.0}}], "electron_capture": {"reaction": "Mg_Hf–N_O(+1) + e⁻ → Mg_Hf–N_O(0)", "centre": "attractive", "energy_released_eV": {"HSE06": 0.25, "DD-r²SCAN": 0.59, "HISS": 0.34, "r²SCAN": -0.03}, "barrier_rests_on_an_extended_curve_in": "HSE06, DD-r²SCAN, HISS and r²SCAN", "barrier_on_the_curves_eV": {"DD-r²SCAN": 0.04}, "Marcus's_barrier_eV": {"HSE06": 0.13, "DD-r²SCAN": 0.05, "HISS": 0.13, "r²SCAN": 0.19}, "absorbed_light_that_frees_the_carrier_eV": {"HSE06": 1.34, "DD-r²SCAN": 1.78, "HISS": 1.56, "r²SCAN": 0.9}, "doubts_on_the_cross_section": "A value over 2.7e-14 cm² passes what s-wave scattering allows at 300 K, so it only shows that the capture is very fast.", "direct_multiphonon_cross_section_at_300_K_cm²": {"HSE06": 2.5e-14, "DD-r²SCAN": 4.3e-13, "HISS": 2.5e-14, "r²SCAN": 6e-15}, "its_range_among_the_hybrids_in_decades": 1.2, "in_HSE06": {"coupling_eV_per_u½Å": 0.087, "coupling_taken_at": "Mg_Hf–N_O(0)", "Sommerfeld_factor_at_300_K": 10.0, "coefficient_at_300_K_cm³_per_s": 2.4e-07, "cross_section_cm²": {"150 K": 1.2e-14, "450 K": 3.8e-14}, "its_activation_energy_near_300_K_eV": 0.03}}, "hole_capture": {"reaction": "Mg_Hf–N_O(0) + h⁺ → Mg_Hf–N_O(+1)", "centre": "neutral", "energy_released_eV": {"HSE06": 5.47, "DD-r²SCAN": 5.99, "HISS": 6.23, "r²SCAN": 4.61}, "barrier_on_the_curves_eV": {"HSE06": "over 2.5", "DD-r²SCAN": "over 2.5", "HISS": "over 2.5", "r²SCAN": "over 2.5"}, "Marcus's_barrier_eV": {"HSE06": "over 2.5", "DD-r²SCAN": "over 2.5", "HISS": "over 2.5", "r²SCAN": "over 2.5"}, "emitted_light_eV": {"HSE06": 4.38, "DD-r²SCAN": 4.8, "HISS": 5.01, "r²SCAN": 3.69}, "its_width_at_0_K_eV": {"HSE06": 0.54, "DD-r²SCAN": 0.56, "HISS": 0.56, "r²SCAN": 0.53}, "doubts_on_the_cross_section": "In HSE06 the capture releases over three times its relaxation energy, where one vibration gives far too little, and other routes usually take over.", "direct_multiphonon_cross_section_at_300_K_cm²": {"HSE06": "under 1e-24", "DD-r²SCAN": "under 1e-24", "HISS": "under 1e-24", "r²SCAN": "under 1e-24"}, "in_HSE06": {"coupling_eV_per_u½Å": 0.011, "coupling_taken_at": "Mg_Hf–N_O(0)", "Sommerfeld_factor_at_300_K": 1.0}}, "agreement_between_methods": {"the_level_lies": {"in the gap's upper half": "HSE06, DD-r²SCAN and HISS", "outside the gap": "r²SCAN"}, "the_lower_barrier_on_the_curves_is": {"the electron's": "HSE06, DD-r²SCAN, HISS and r²SCAN"}, "the_electron's_capture_is": {"not inverted": "HSE06, DD-r²SCAN, HISS and r²SCAN"}, "the_hole's_capture_is": {"inverted": "HSE06, DD-r²SCAN, HISS and r²SCAN"}, "range_of_λ_among_the_hybrids_as_percent_of_its_mean": 14}, "atoms_in_HSE06": {"orbital_that_takes_the_carrier": "By Löwdin's projections at x = 0.5 and one k-point, which can make like atoms differ, it has 18% on Hf5 (mostly d), 19% on Hf3 (mostly d) and 18% on Hf2 (mostly d), and 40% on the half of the atoms that is furthest from the defect.", "bonds_and_near_distances_that_change_most_Å_from_+1_to_0": ["Hf2–Hf5 3.35 → 3.20", "O12–Hf4 2.255 → 2.112", "Hf2–Hf3 3.57 → 3.43", "Hf3–Hf5 3.42 → 3.30", "Hf5–O16 2.125 → 2.190", "O14–Hf5 2.265 → 2.326", "Hf5–O17 2.022 → 2.079", "Hf2–O11 2.022 → 2.080", "Hf3–O15 2.108 → 2.161"], "columns": "atom | place at x = 0, in Å from the defect's middle | move to x = 1, in Å | moments at x = 0 and 1, in μB | Bader charges likewise", "nearest_atoms": ["Mg1 | -1.41 0.17 -0.30 | 0.00 0.00 0.00 | 0.00 0.00 | 1.74 1.74", "N1 | 0.44 0.59 0.23 | -0.01 0.01 0.01 | 0.00 0.00 | -0.28 -0.28", "O1 | 0.67 1.62 -0.70 | 0.00 0.00 0.00 | 0.00 0.00 | -0.93 -0.93", "O2 | 0.18 1.19 1.53 | -0.01 0.02 0.00 | 0.00 0.00 | -0.95 -0.96", "O3 | -1.52 -1.22 -1.67 | 0.01 0.00 0.01 | 0.00 0.00 | -1.45 -1.45", "O4 | -2.38 1.49 0.86 | 0.00 0.00 -0.01 | 0.00 0.00 | -1.45 -1.46", "O5 | -1.90 1.39 -1.85 | 0.00 -0.01 0.00 | 0.00 0.00 | -1.45 -1.45", "O6 | -1.93 -1.28 1.02 | 0.00 0.00 0.00 | 0.00 0.00 | -1.44 -1.44", "Hf1 | 1.76 -0.02 2.01 | -0.02 0.01 0.01 | 0.00 0.01 | 2.71 2.70", "Hf2 | 2.25 -2.41 -0.73 | 0.07 -0.01 0.05 | 0.00 0.21 | 2.75 2.60", "O7 | 3.04 -1.22 0.87 | -0.04 0.04 0.01 | 0.00 0.02 | -1.43 -1.45", "O8 | 1.35 -1.50 -2.37 | 0.03 -0.01 0.02 | 0.00 0.00 | -1.37 -1.37", "O9 | 0.52 -1.52 2.59 | -0.01 0.00 0.00 | 0.00 0.00 | -1.38 -1.38", "O10 | 2.89 1.49 0.81 | 0.00 0.00 0.00 | 0.00 0.00 | -1.39 -1.40", "O11 | 0.41 -3.25 -0.82 | 0.02 -0.05 -0.01 | 0.00 0.01 | -1.37 -1.37", "O12 | 2.85 -3.79 0.77 | -0.17 -0.07 0.05 | 0.00 0.06 | -1.41 -1.47", "Hf3 | 3.92 -2.72 2.41 | -0.02 0.01 -0.06 | 0.00 0.19 | 2.78 2.65", "Hf4 | 1.71 -5.31 1.98 | -0.01 -0.01 0.02 | 0.00 0.03 | 2.77 2.76", "O13 | 5.53 -3.38 -0.93 | 0.11 -0.06 -0.09 | 0.00 0.04 | -1.36 -1.37", "Hf5 | 4.41 -4.91 -0.18 | -0.03 0.09 0.02 | 0.00 0.22 | 2.77 2.62", "O14 | 3.29 -6.46 1.03 | -0.01 -0.02 0.01 | 0.00 0.00 | -1.40 -1.40", "O15 | 4.67 -3.36 4.27 | 0.00 -0.01 -0.02 | 0.00 0.00 | -1.35 -1.36", "O16 | 3.72 -6.32 -1.60 | -0.01 0.00 0.00 | 0.00 0.00 | -1.41 -1.41", "O17 | 6.08 -6.00 0.14 | -0.01 0.02 0.00 | 0.00 0.01 | -1.36 -1.36"]}, "curves_in_HSE06": {"columns": "x | Q in u½Å | the cell's energy in eV above its own minimum, of Mg_Hf–N_O(+1) | of Mg_Hf–N_O(0). Brackets mark a point that the curve leaves out, as one charge's electrons are changing their state there or before it, and a dash one that wasn't obtained.", "points": ["-1.83 | -4.80 | 2.600 | (2.786)", "-1.34 | -3.52 | 1.399 | (1.614)", "-0.87 | -2.29 | 0.597 | (0.837)", "-0.42 | -1.10 | 0.138 | (0.395)", "0.00 | 0.00 | 0.000 | (0.248)", "0.25 | 0.65 | 0.050 | (0.215)", "0.50 | 1.31 | 0.200 | 0.127", "0.75 | 1.96 | 0.453 | 0.036", "1.00 | 2.62 | 0.810 | 0.000", "1.50 | 3.93 | 1.847 | 0.180", "1.90 | 4.99 | 2.993 | 0.618", "2.33 | 6.11 | 4.532 | 1.412", "2.77 | 7.27 | 6.460 | 2.610"]}, "host_crystal": {"primitive_cell_Å": ["5.1136 0.0000 -0.0068", "0.0000 5.1816 0.0000", "-0.8647 0.0000 5.2237"], "supercell_matrix": [[-1, 2, -1], [1, 2, 1], [2, -1, -1]], "nearest_image_Å": 12.4, "means_over_directions_in_r²SCAN": {"optical_permittivity": 4.55, "static_permittivity": 17.6, "mean_longitudinal_optical_phonon_meV": 83}, "masses_of_one_band_and_valley_in_HSE06": {"electron": {"density_of_states": 1.6, "harmonic_mean": 1.3}, "hole": {"density_of_states": 3.1, "harmonic_mean": 2.7}}}, "notes_on_the_results": {"notes_with_values_in_HSE06_unless_they_name_another_method": ["In Mg_Hf–N_O(+1), N has left its site.", "In r²SCAN the search's lowest Mg_Hf–N_O(+1) had a net spin of 2 μB, but that method's values here are at HSE06's spin.", "This Mg_Hf–N_O(0) lies 3.24 eV above the lowest that was found at that charge, and so is metastable. The level between the two charges' lowest states is at 2.23 eV from the valence band's edge.", "In Mg_Hf–N_O(0), N has left its site.", "In HSE06, DD-r²SCAN and HISS the curves leave out one or more points at or between the minima, from where the energy or slope breaks from their trend, so barriers beyond that are less sure.", "In r²SCAN the level lies outside the gap, so one of the two charges would give up its carrier to a band.", "The carrier lies on a few of the host's atoms, with much of it far from the defect. So this is probably the host's own polaron, held at most by the defect's charge and strain."]}, "run_times": ["HSE06 relaxation and search for lower electronic states in our DFT code, 4 runs (144 atoms): 34 to 276 s each on one H100.", "HSE06 in our DFT code: both charges' relaxations, the points of both curves, and the searches for lower electronic states (144 atoms): 285 s on one H100.", "HSE06 relaxation of the perfect supercell, and band edges in the primitive cell, in our DFT code (144 atoms): 19 s on one H200.", "HSE06 electron–phonon couplings with the band edges in our DFT code (144 atoms): 119 s on one H100.", "DD-r²SCAN in our DFT code: both charges' relaxations, the points of both curves, and the searches for lower electronic states (144 atoms): 324 s on one H100.", "DD-r²SCAN relaxation of the perfect supercell, and band edges in the primitive cell, in our DFT code (144 atoms): 17 s on one H200.", "HISS in our DFT code: both charges' relaxations, the points of both curves, and the searches for lower electronic states (144 atoms): 292 s on one H100.", "HISS relaxation of the perfect supercell, and band edges in the primitive cell, in our DFT code (144 atoms): 49 s on one H200.", "r²SCAN in our DFT code: both charges' relaxations, the points of both curves, and the searches for lower electronic states (144 atoms): 1,574 s on 32 vCPUs (AMD EPYC 9755).", "r²SCAN relaxation of the perfect supercell, and band edges in the primitive cell, in our DFT code (144 atoms): 20 s on 32 vCPUs (AMD EPYC)."]}